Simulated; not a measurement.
{"formula": "Li3MnPtO6", "space_group": "C2", "property": "Bader charges", "method": {"name": "r²SCAN, with Bader's analysis of the density", "program": "our DFT code", "known_error": "In our tests on over 100 crystals, our DFT code's and VASP's mean charges of an element differed by 0.01 e in the median, and by about 0.3 e at most, in perchlorates, where our DFT code's match a calculation with all the electrons."}, "notes": ["Sites are numbered by element in the order of the structure's list, and are given only where an element's atoms differ by 0.05 e or more.", "A Bader charge is not an oxidation state: in a salt it's usually smaller, and in an alloy it also counts how the atoms share the space.", "Our own script averages the atoms' charges, and gives any maximum of the density on a bond between two like atoms of a non-metal or metalloid to those atoms.", "The values leave out spin–orbit coupling.", "The remaining notes are on the crystal's structure and ground state.", "With spin–orbit coupling a gap in r²SCAN is usually too narrow, so it needn't be nearer the real one than the gap without.", "r²SCAN can choose the wrong magnetic order, or give one to a crystal that really has none."], "caution": "The crystal's structure or ground state is in some doubt; see the notes after the results.", "structure": {"cell": {"a": 5.032, "b": 8.742, "c": 5.112, "beta": 109.42}, "sites": [["Li", "2a", 0, 0, 0], ["Li", "2a", 0, 0.3247, 0], ["Li", "2b", 0, 0.8357, 0.5], ["Mn", "2b", 0, 0.1824, 0.5], ["Pt", "2b", 0, 0.5149, 0.5], ["O", "4c", 0.2162, 0.3441, 0.7267], ["O", "4c", 0.2317, 0.1746, 0.2784], ["O", "4c", 0.2344, 0.0233, 0.7086]], "relaxed_in": "r²SCAN", "starting_structure": "a calculated one from the Open Quantum Materials Database"}, "values": {"mean_charges_e": {"Li": 0.91, "Mn": 1.96, "Pt": 1.73, "O": -1.07}, "charges_of_unlike_sites_e": {"O1": -1.08, "O2": -1.12, "O3": -1.0}, "mean_basin_volumes_Å3": {"Li": 3.0, "Mn": 6.6, "Pt": 11.9, "O": 13.1}}, "ground_state": {"method": "r²SCAN", "program": "our DFT code", "energy_above_hull_meV_per_atom": 82, "magnetic_order": "antiferromagnetic"}, "notes_on_the_results": {"notes": ["The remaining notes are on the crystal's structure and ground state.", "Without a U, the gap in r²SCAN of a compound with moments on an open d shell can be several times too narrow."]}, "run_times": {"this_property": ["Our DFT code, r²SCAN single point with Bader charges (22 atoms, 500 k-points, spin-polarised): 66 s on 16 vCPUs (Intel Xeon)."]}}